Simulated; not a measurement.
{"formula": "Ag2SiF7", "space_group": "C2/c", "property": "band gap", "method": {"name": "HSE06, without phonons or spin–orbit coupling", "program": "dft", "known_error": "We have no test on such magnets, and in our tests on 44 magnetic insulators of 3d metals HSE06 missed the measured gap by 0.7 eV on average."}, "notes": ["Whether the gap is direct is judged in the zone of the magnetic cell, which is twice as large as the crystal's primitive cell and folds its bands.", "The remaining notes are on the crystal's structure and ground state.", "r²SCAN+rVV10 can choose the wrong magnetic order, or give one to a crystal that really has none."], "caution": "The crystal's structure or ground state is in some doubt; see the notes after the results.", "structure": {"cell": {"a": 11.412, "b": 7.179, "c": 7.616, "beta": 129.75}, "sites": [["Ag", "8f", 0.1943, 0.1586, 0.3079], ["Si", "4e", 0, 0.7374, 0.25], ["F", "4e", 0, 0.2461, 0.25], ["F", "8f", 0.1029, 0.086, 0.9497], ["F", "8f", 0.106, 0.4196, 0.956], ["F", "8f", 0.1215, 0.2493, 0.6954]], "relaxed_in": "r²SCAN+rVV10", "starting_structure": "a calculated one from the Alexandria database"}, "values": {"band_gap_eV": 1.34, "gap_type": "direct", "least_direct_gap_eV": 1.34, "sizes_of_the_largest_moments_within_atomic_spheres_μB": {"Ag": 0.34}}, "ground_state": {"method": "r²SCAN+rVV10", "program": "dft", "energy_above_hull_meV_per_atom": 74, "band_gap_eV": 0.41, "magnetic_order": "antiferromagnetic"}, "notes_on_the_results": {"notes": ["The remaining notes are on the crystal's structure and ground state.", "The crystal's strongest bonds, judged by their lengths, formed layers before its relaxation, and now form a three-dimensional network."]}, "run_times": {"this_property": ["HSE06 single point with band energies (40 atoms, 3×3×3 k-mesh, bands at 8 k-points, spin-polarised): 82 s on 32 vCPUs (AMD EPYC)."]}}